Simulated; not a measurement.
{"property": "migration barrier of a dopant or an impurity", "host": "Ga2O3", "host_structure": "β-phase", "guest": "Ta", "defect": "interstitial Ta", "charge": 3, "unpaired_electrons": 0, "choice_of_charge": "A rough first look in r²SCAN tried the charges +5, +4, +3 and +2, and set aside +2, for which it had no lowest form that held its carriers. This one was taken as the lowest of the rest over part of the gap. It needn't be the stable one at a given Fermi level.", "definition": "The highest point of the lowest path that was found on which the guest can travel without end in at least one direction, counted from the defect's lowest form (a form is a relaxed local minimum), at a fixed charge and spin. As for diffusion in equilibrium, the path needn't pass through that form, though a guest that starts there has to get out of it first. The guest may take a host atom's site while that atom stays beside it (within 3.3 Å for the lowest form, unless the path has a lower one, and about 4.5 Å on the way, or 0.3 Å more in the larger cell). It leaves out the energy to form the defect, and any trapping at others.", "method": "Plane-wave PAW DFT in our DFT code, on the host's r²SCAN lattice, with the supercell fixed and all atoms free. Forms were relaxed from many starts and joined by climbing-image elastic bands, in r²SCAN at 420 eV, in 90 sites with one mean-value k-point. The search then went on from its low forms and hops in 240 sites with one mean-value k-point. In all it took 192 relaxations and 177 bands in r²SCAN. r²SCAN's barrier is from single points on the deciding structures, at 520 eV with 2×2×2 k-points. HSE06's adds to each of those the change from r²SCAN to HSE06 in the 90-site cell, where both relaxed the forms and the bands. HSE06 had no search of its own. The barrier has no spin polarisation. Single points at 420 eV, with the searches' k-points, then tested the lowest form and the highest saddle against r²SCAN's triplet and, if that lay under 2.5 eV above, against a start with opposite spins. Warnings about magnetism can come from those. A charged cell has a uniform background, and no correction, which would nearly cancel in a barrier. There is no zero-point, thermal, spin–orbit or added dispersion term.", "known_errors": "Against measured barriers of interstitials, r²SCAN missed 13 in covalent semiconductors, mostly silicon, by 0.11 eV on average (at worst 0.75 too low); 5 of H, Li and He in TiO₂, SnO₂ and In₂O₃ by 0.42 eV on average (at worst 1.15 too low); and 10 loosely measured ones, most in nitrides, by 0.43 eV on average (at worst 1.15 too low). HSE06 did about as well. None was of a halogen or in HfO₂, ZrO₂ or Al₂O₃, and a measured barrier can include trapping or be along a harder direction. The search can miss a lower form or path. A second one, with other random starts and twice the effort, moved 3 of 97 barriers by over 0.1 eV. VASP, on the same structures, came within 0.02 eV of 18 r²SCAN barriers of closed-shell defects in hosts with a gap, on average, and 0.11 at worst.", "doubts": ["Some of these results are doubtful; see the notes after them."], "migration_barrier_eV": {"r2SCAN": 1.3, "HSE06": 1.32}, "r2SCAN_barrier_is_for_travel": "along [0 0 1]", "directions": {"about": "These are r²SCAN's as relaxed, and those by extent count from form A. Directions and planes are in the conventional cell, and stand for their equivalents, which together may span more dimensions than one path does. All but the lowest had a lighter search, and so are upper bounds.", "r2SCAN_barriers_by_extent_of_travel_eV": {"along [0 0 1]": 1.29, "within the (1 0 0) plane": 2.01}, "if_it_never_rests_on_a_host_site": {"r2SCAN_barrier_eV": 1.66, "from_a_form_whose_r2SCAN_energy_is_eV": 0.1, "which_is": "Ta between the sites, with a displaced Ga atom 2.5 Å from it. Nearest to the guest are 3 O at 1.90 to 1.97 Å and 3 O at 2.24 to 2.31 Å."}}, "path": {"about": "Structures and energies here are r²SCAN's as relaxed, before the final single points, and energies count from form A. A letter stands for all of a form's copies by symmetry, and a hop may be taken either way. Up to five of the lowest forms are listed, with those on the path. Other atoms than those named may lie well off their sites.", "forms": {"A": {"r2SCAN_energy_eV": 0.0, "is": "Ta on a site of Ga, with a displaced Ga atom 2.6 Å from it. Nearest to the guest are 6 O at 1.97 to 2.17 Å."}, "B": {"r2SCAN_energy_eV": 0.1, "is": "Ta between the sites, with a displaced Ga atom 2.5 Å from it. Nearest to the guest are 3 O at 1.90 to 1.97 Å and 3 O at 2.24 to 2.31 Å."}, "C": {"r2SCAN_energy_eV": 0.14, "is": "Ta between the sites. Nearest to the guest are 6 O at 1.98 to 2.16 Å."}, "D": {"r2SCAN_energy_eV": 0.16, "is": "Ta on a site of Ga, with a displaced Ga atom 2.6 Å from it. Nearest to the guest are 6 O at 2.00 to 2.18 Å."}, "E": {"r2SCAN_energy_eV": 0.21, "is": "Ta between the sites. Nearest to the guest are 6 O at 1.94 to 2.23 Å."}, "F": {"r2SCAN_energy_eV": 0.33, "is": "Ta between the sites, with a displaced Ga atom 2.5 Å from it. Nearest to the guest are 3 O at 1.90 to 1.94 Å and 3 O at 2.20 to 2.30 Å."}, "G": {"r2SCAN_energy_eV": 0.59, "is": "Ta between the sites. Nearest to the guest are 6 O at 1.97 to 2.13 Å."}, "H": {"r2SCAN_energy_eV": 0.61, "is": "Ta on a site of Ga, with a displaced Ga atom 2.5 Å from it. Nearest to the guest are 4 O at 1.86 to 1.95 Å."}}, "hops": [{"hop": 1, "between": ["B", "H"], "largest_moves": "Ga by 1.7 Å and Ta by 1.1 Å", "r2SCAN_energies_along_it_eV": [0.1, 0.19, 0.22, 0.52, 0.88, 0.74, 0.61]}, {"hop": 2, "between": ["F", "H"], "largest_moves": "Ga by 1.8 Å and Ta by 1.2 Å", "r2SCAN_energies_along_it_eV": [0.33, 0.44, 0.45, 0.73, 1.29, 1.03, 0.79, 0.61], "is_the_highest": true}, {"hop": 3, "between": ["F", "G"], "largest_moves": "Ga by 1.2 Å", "r2SCAN_energies_along_it_eV": [0.33, 0.46, 0.5, 0.68, 0.59]}, {"hop": 4, "between": ["G", "G"], "largest_moves": "Ta by 0.7 Å", "r2SCAN_energies_along_it_eV": [0.59, 0.73, 1.19, 0.73, 0.59]}, {"hop": 5, "between": ["B", "C"], "largest_moves": "Ga by 0.9 Å and Ta by 0.9 Å", "r2SCAN_energies_along_it_eV": [0.1, 0.21, 0.17, 0.94, 0.14]}, {"hop": 6, "between": ["B", "C"], "largest_moves": "Ga by 1.1 Å", "r2SCAN_energies_along_it_eV": [0.1, 0.21, 0.22, 0.33, 0.14]}], "a_sequence_of_hops_that_repeats": [1, 2, 3, 4, 3, 2, 1, 5, 6], "at_the_highest_saddle": "Nearest to the guest are 3 O at 1.87 to 1.93 Å and 1 O at 2.19 Å.", "r2SCAN_top_of_the_lowest_path_found_that_passes_through_A_as_relaxed_eV": 2.01}, "r2SCAN_as_relaxed_by_sites_in_the_supercell_eV": {"90": 1.35, "240": 1.29, "90, for the larger cell's form and saddle": 1.28}, "structures": {"about": "The cells are the host's r²SCAN ones. The atoms are those within 4.5 Å of the guest, in Å from it, as r²SCAN relaxed them. The saddle needn't lie beside the lowest form.", "space_group": "C2/m (12)", "conventional_cell_ang": [[12.255, 0.0, 0.0], [0.0, 3.039, 0.0], [-1.386, 0.0, 5.64]], "supercell_ang": [[13.641, 0.0, -5.64], [-2.772, 9.117, 11.281], [-2.772, -9.117, 11.281]], "lowest_form": ["Ta 0.00 0.00 0.00", "O 1.96 -0.01 0.24", "O -0.16 1.75 0.95", "O -0.32 -1.78 0.87", "O -1.88 0.03 -0.74", "O 0.20 1.49 -1.56", "O 0.19 -1.49 -1.57", "Ga -1.08 -0.72 2.23", "Ga 0.21 1.50 2.78", "Ga 0.10 3.19 -0.23", "Ga 0.08 -3.21 -0.26", "Ga -1.69 1.57 -2.30", "Ga -1.69 -1.59 -2.32", "O 1.32 0.01 3.08", "Ga -3.38 -0.01 0.38", "Ga 2.98 -1.58 0.48", "Ga 3.00 1.57 0.44", "O 2.51 -0.01 -2.54", "Ga 1.54 1.51 -2.89", "Ga 1.53 -1.52 -2.89", "O -1.35 -0.01 -3.38", "O 1.98 -3.08 0.15", "O -1.83 3.06 -0.88", "O -2.91 -0.13 2.23", "O 2.01 3.08 0.12", "O -1.87 -3.07 -0.90", "Ga 0.87 -1.56 3.98", "O -1.03 -1.44 3.99", "O 3.49 1.57 2.19", "Ga -3.16 3.05 0.43", "O 3.50 -1.53 2.23", "Ga -3.18 -3.06 0.43", "O 1.17 3.03 3.05", "O -1.19 1.46 4.05", "O 1.28 -3.05 3.00"], "highest_saddle": ["Ta 0.00 0.00 0.00", "O -0.99 -0.23 -1.57", "O 0.31 -1.71 0.74", "O 0.58 1.66 0.81", "O 2.18 -0.09 -0.19", "Ga -2.07 1.29 0.14", "O -1.87 -0.09 1.58", "O 1.08 1.38 -2.08", "O 1.15 -1.64 -2.23", "Ga 2.19 -0.13 -2.09", "Ga 2.32 -1.70 1.06", "Ga 2.44 1.55 1.07", "Ga -0.46 3.11 0.30", "O 2.12 -0.10 2.36", "Ga -0.75 1.47 -2.78", "Ga -0.73 -3.20 0.31", "Ga -0.74 -1.72 -2.75", "O -1.06 2.97 -1.46", "O -1.12 -3.15 -1.47", "O -0.20 1.42 3.38", "O -1.99 2.83 1.46", "O -0.22 -1.61 3.39", "Ga 0.79 -0.10 3.68", "O -3.56 -1.57 -0.18", "Ga -2.10 1.39 3.09", "O 2.68 3.00 -0.19", "Ga -2.11 -1.63 3.03", "O -2.01 -3.13 1.64", "O 2.60 -3.13 -0.19", "O -3.82 1.42 -0.26", "O -0.59 -0.09 -4.05", "Ga 2.15 2.94 -1.95", "Ga -4.11 -0.22 1.08", "Ga 2.16 -3.17 -1.97", "O 2.18 3.00 2.42", "O -2.65 1.41 -3.26", "O 2.10 -3.14 2.38"]}, "notes_on_the_results": {"doubts": ["In r²SCAN a form with the displaced host atom further from the guest, or the host further rearranged, lies up to 0.5 eV below the lowest compact form. It isn't the zero here, so the barrier may be too low by that much, or the defect may break up before it travels."]}, "warnings_in_any_run_including_those_set_aside": {"cutoff_below_recommended": "The cutoff of 420 eV is below the recommended 500 eV.", "changed_orbitals": "An atom's p, d or f electrons moved to other orbitals or atoms between two SCF runs.", "neb_electronic_states": "The barrier may be based on energies from two different electronic states.", "neb_end_point": "The first end point is at least 0.154 eV higher than another geometry on the same side of the energy maximum, so the barrier from this end point is underestimated.", "lost_moment": "An atom or the cell lost its initial magnetic moment."}, "run_times": ["a first look at one charge, with several r²SCAN relaxations side by side, in our DFT code (91 atoms): 468 s on 16 vCPUs (AMD EPYC).", "a stretch of the search, which is many r²SCAN relaxations and elastic bands, in our DFT code, 7 runs (91 to 241 atoms): 1,650 to 6,445 s each on 16 vCPUs (AMD EPYC).", "r²SCAN single point, in our DFT code, 2 runs (91 atoms): 15 to 31 s each on 16 vCPUs (AMD EPYC).", "r²SCAN single point, at the higher cutoff and on the finer mesh, in our DFT code, 5 runs (241 atoms): 237 to 417 s each on 16 vCPUs (AMD EPYC).", "relaxations in r²SCAN and then in HSE06, in our DFT code, 3 runs (91 atoms): 101 to 126 s each on 16 vCPUs (AMD EPYC).", "elastic bands in r²SCAN and then in HSE06, with their ends' relaxations, in our DFT code, 2 runs (91 atoms): 412 to 575 s each on 16 vCPUs (AMD EPYC).", "HSE06 single point, in our DFT code (91 atoms): 80 s on 16 vCPUs (AMD EPYC).", "r²SCAN single points that test a closed shell against spin-polarised states, in our DFT code (241 atoms): 541 s on 16 vCPUs (AMD EPYC).", "r²SCAN and HSE06 single points that test a closed shell against spin-polarised states, in our DFT code, 2 runs (91 atoms): 340 to 461 s each on 16 vCPUs (AMD EPYC)."]}